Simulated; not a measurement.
{"formula": "LiIn2CrBr6", "space_group": "P2_1/c", "property": "orbital make-up of the electronic states", "method": {"name": "r²SCAN+U+rVV10 (U = 1 eV on Cr), with Löwdin's projections of the states", "program": "our DFT code", "known_error": "In our tests on eleven compounds of Cr to Ni, VASP's U, which acts on other orbitals than our DFT code's, gave the d states 1 to 9 points more of the valence edge, in one made the lowest empty state another band's, and moved the d states' centre up by up to 0.4 eV and the anion's p down by up to 0.6 in the five where those were compared, while another choice of orbitals often changes a share by 10 to 60% of itself."}, "notes": ["Our DFT code projects the states on free atoms' orbitals, made orthogonal by Löwdin's method, and our own script averages over energy, so counts and shares are approximate.", "A shell's centre is the mean energy of the middle 80% of its filled states, over all its element's atoms, and its marks are the means around their 10% and 90% points. Its count includes its share of the bonds, so a formally empty shell has one too.", "Energies are from the valence-band top, and states are counted down to −17 eV. A shell may have gaps between its marks, so its centre is a mean and needn't be a level. Weight in a distant band can pull a mark far out, and the centre too.", "The U lowers the filled states of the shell that it acts on and raises the empty ones, so these figures depend on its size.", "The shares of the highest filled and the lowest empty state are means over any states that are degenerate with them. Those within 0.3 eV can differ, since a flatter band nearby can outweigh that state.", "The rest of the states lies in shells that aren't named, such as most elements' outer s, or in no orbital, as between the atoms. Most metals' empty p shells aren't projected on, so their neighbours' counts and shares take in part of that weight.", "These states are calculated without spin–orbit coupling, which would split Br 4p and In 5p.", "The remaining notes are on the crystal's structure and ground state.", "In our tests on five chlorides and bromides, the gap in r²SCAN with a U was up to 1.5 eV too narrow.", "r²SCAN+U+rVV10 can choose the wrong magnetic order, or give one to a crystal that really has none."], "caution": "The crystal's structure or ground state is in some doubt; see the notes after the results.", "structure": {"cell": {"a": 7.159, "b": 7.251, "c": 12.624, "beta": 123.97}, "sites": [["Li", "2a", 0, 0, 0], ["In", "4e", 0.239, 0.0529, 0.75], ["Cr", "2d", 0.5, 0, 0.5], ["Br", "4e", 0.186, 0.1966, 0.4729], ["Br", "4e", 0.2831, 0.7128, 0.4783], ["Br", "4e", 0.316, -0.0028, 0.2615]], "relaxed_in": "r²SCAN+U+rVV10 (U = 1 eV on Cr)", "starting_structure": "a calculated one from the Alexandria database"}, "values": {"filled_shells": {"In 5s": {"electrons_per_atom": 2.0, "centre_eV": -2.23, "lower_mark_eV": -4.7, "upper_mark_eV": -0.3}, "In 5p": {"electrons_per_atom": 0.8, "centre_eV": null, "lower_mark_eV": null, "upper_mark_eV": -1.6}, "Cr 3d": {"electrons_per_atom": 4.5, "centre_eV": -3.22, "lower_mark_eV": -4.9, "upper_mark_eV": -1.7}, "Br 4p": {"electrons_per_atom": 5.4, "centre_eV": -2.68, "lower_mark_eV": -4.5, "upper_mark_eV": -1.2}}, "shares_within_0.3_eV_of_the_valence_band_top_percent": {"Br 4p": 50, "In 5s": 45, "Cr 3d": 2, "In 5p": 1, "the rest": 1}, "shares_within_0.3_eV_of_the_conduction_band_bottom_percent": {"Cr 3d": 58, "Br 4p": 33, "In 5s": 1, "the rest": 8}, "shares_of_the_highest_filled_state_percent": {"Br 4p": 54, "In 5s": 42, "Cr 3d": 1, "In 5p": 1, "the rest": 1}, "shares_of_the_lowest_empty_state_percent": {"Cr 3d": 62, "Br 4p": 25, "In 5p": 1, "the rest": 12}, "other_spins_edge_below_the_valence_band_top_eV": 0.07, "other_spins_edge_above_the_conduction_band_bottom_eV": 1.63, "top_and_bottom_have_opposite_spins": false}, "ground_state": {"method": "r²SCAN+U+rVV10", "program": "our DFT code", "energy_above_hull_meV_per_atom": 56, "magnetic_order": "ferromagnetic", "kind_of_order_is_decided_in_this_method": false}, "notes_on_the_results": {"notes": ["Part of In 5p lies far down, among the s bands, which pull its lower mark down to −15.0 eV, and can pull its centre too, which comes out at −4.71 eV, so neither is given as a value.", "The remaining notes are on the crystal's structure and ground state.", "The magnetic order is undecided, since the lowest states are too close to rank with confidence. The spins lie 7.2 Å or more apart and hardly couple, so they would be paramagnetic at all but the lowest temperatures.", "The gap depends on the order: in r²SCAN+U+rVV10 and on the same k-points, another state, with opposed spins and no net moment, has a gap that is 0.21 eV wider."]}, "run_times": {"this_property": ["Our DFT code, r²SCAN+U+rVV10 single point with density of states (20 atoms, 48 k-points, 384-point k-mesh for the density of states, spin-polarised): 2.6 min on 16 vCPUs (Intel Xeon)."]}}